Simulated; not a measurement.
{"formula": "ScCoSn3", "space_group": "Cmmm", "property": "relaxed structure and formation energy", "method": {"name": "r²SCAN", "program": "dft", "known_error": "On alloys and other crystals with few anions or none in our tests, it missed measured formation enthalpies by 0.05 eV per atom and volumes by 1.5% on average. Its competing phases and elements may have used any of our builds. Put on one zero, their energies agreed within 0.13 meV per atom in nine of ten, but about one magnetic run in fifty ended in another state."}, "notes": ["A learned potential took the relaxation's first steps, and DFT finished it. No distortion of lower symmetry was looked for, except any that an order of spins or orbitals brings, so the crystal may be unstable against one.", "The values with spin–orbit coupling rest on a further run, with no atom moved. All the others leave it out.", "The hull is built from a list of measured and predicted phases of these elements, in the same method. Most of those were relaxed by a learned potential and then loosely by DFT, which in a few left the potential's cell as it was.", "In our tests the cohesive energies of 22 transition metals missed by 0.4 eV per atom on average, and a compound carries its elements' errors in proportion.", "The states at the Fermi level are averaged over about 0.1 eV.", "A label such as Sn1 counts that element's sites, in the structure's order.", "The formation energy is relative to hcp Sc (ferromagnetic in r²SCAN, unlike the real metal; the moments lower that metal by about 40 meV per Sc atom), ferromagnetic fcc Co (lower in r²SCAN than its usual form) and grey Sn.", "Our list of phases has no other structure of this formula, so none was compared.", "r²SCAN puts the magnetic metals Cr, Fe and Co too low in energy beside many of their compounds, so one that has been made can seem unstable, most of all where that element is among its competing phases. In our tests, the formation energies of CoSb, Co₂P, Zr₂Co, HfCo₂, FeGe, FeSi and Cr₃Si lay about 0.1 to 0.2 eV per atom above measured ones, but those of Pt's alloys with Cr or Fe (CrPt₃, FePt, FePt₃ and Fe₃Pt) lay about as far below. r²SCAN puts grey tin, the reference for Sn, about 0.1 eV per atom too far below white tin, the metal (against the real difference in Mehl et al., arXiv:2010.07168). So a metal's formation energy can be about 0.1 eV too high for each Sn atom, as our fit to measured intermetallics also finds, with a wide scatter. That changes its energy above the hull only where elemental Sn is a competing phase."], "structure": {"cell": {"a": 4.353, "b": 23.763, "c": 4.279}, "sites": [["Sc", "4i", 0, 0.1626, 0], ["Co", "4j", 0, 0.387, 0.5], ["Sn", "4i", 0, 0.4396, 0], ["Sn", "4j", 0, 0.0613, 0.5], ["Sn", "4j", 0, 0.2872, 0.5]], "relaxed_in": "r²SCAN", "before_relaxation": {"source": "a guess, made by putting other elements into a known structure and scaling its cell", "space_group": "Cmmm", "cell": {"a": 4.375, "b": 23.247, "c": 4.31}, "sites": [["Sc", "4i", 0, 0.1688, 0], ["Co", "4j", 0, 0.3884, 0.5], ["Sn", "4i", 0, 0.4418, 0], ["Sn", "4j", 0, 0.0589, 0.5], ["Sn", "4j", 0, 0.2844, 0.5]]}}, "values": {"formation_energy_eV_per_atom": -0.145, "energy_above_hull_meV_per_atom": 142, "cohesive_energy_eV_per_atom": 3.85, "band_gap_eV": 0.0, "states_at_fermi_level_per_eV_per_atom": 0.49, "unenhanced_sommerfeld_coefficient_mJ_per_K2_per_mol_of_atoms": 1.17, "density_g_per_cm3": 6.9, "volume_Å3_per_atom": 22.13, "magnetic_order": "none", "formation_energy_with_spin_orbit_eV_per_atom": -0.145, "band_gap_with_spin_orbit_eV": 0.0, "states_at_fermi_level_with_spin_orbit_per_eV_per_atom": 0.49, "dimensions_of_bonding": 3, "is_polar": false, "nearest_neighbours_Å": {"Co–Sn": 2.37, "Sc–Sn": 3.22}, "neighbours": {"Sc": "10 Sn at 3.22 to 3.65 Å and 4 Co at 3.27 Å", "Co": "5 Sn (1 at 2.37, 2 at 2.48 and 2 at 2.50 Å) and 4 Sc at 3.27 Å", "Sn1": "2 Co at 2.48 Å (119° apart), 5 Sn (1 at 2.87 and 4 at 3.05 Å) and 2 Sc at 3.26 Å", "Sn2": "2 Co at 2.50 Å (121° apart), 5 Sn (1 at 2.91 and 4 at 3.05 Å) and 2 Sc at 3.22 Å", "Sn3": "1 Co at 2.37 Å, 2 Sn at 2.80 Å and 6 Sc (4 at 3.28 and 2 at 3.65 Å)"}, "lowest_mixture_of_other_formulas": [{"formula": "ScCo2Sn", "space_group": "Fm-3m", "share_of_atoms": 0.4, "formation_energy_eV_per_atom": -0.364, "structure_is_from": "the Materials Project"}, {"formula": "ScSn2", "space_group": "I4_1/amd", "share_of_atoms": 0.3, "formation_energy_eV_per_atom": -0.473, "structure_is_from": "the Materials Project"}, {"formula": "Sn", "share_of_atoms": 0.3}], "energy_above_that_mixture_meV_per_atom": 142}, "notes_on_the_results": {"notes": ["No lower state came from starting with parallel or opposed spins."]}, "run_times": {"relaxation_and_ground_state": ["The learned potential PET-OMat, first guess at the structure, which DFT may not use (10 atoms): 10 s on 4 vCPUs (AMD EPYC).", "r²SCAN single point, 9 runs (10 atoms): from 11 s (128 k-points, light settings) to 31 s (480 k-points) on 4 vCPUs (AMD EPYC), summing to 2.8 min.", "r²SCAN single point, 5 runs (20 atoms, spin-polarised, light settings): from 14 s (64 k-points) to 31 s (98 k-points) on 16 vCPUs, summing to 1.9 min.", "r²SCAN relaxation (10 atoms, 243 k-points, 6 steps): 14 s on 16 vCPUs (AMD EPYC).", "r²SCAN single point with band energies (10 atoms, 243 k-points, bands at 177 k-points): 14 s on 16 vCPUs (AMD EPYC).", "r²SCAN single point with density of states (10 atoms, 100 k-points, 800-point k-mesh for the density of states): 14 s on 16 vCPUs (Intel Xeon).", "r²SCAN+SOC single point with density of states (10 atoms, 100 k-points, 800-point k-mesh for the density of states): 31 s on 16 vCPUs (AMD EPYC).", "Together these used 62 vCPU-minutes."]}}